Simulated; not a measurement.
{"formula": "AuInS2", "space_group": "Pnma", "property": "orbital make-up of the electronic states", "method": {"name": "r²SCAN+rVV10, with Löwdin's projections of the states", "program": "our DFT code", "known_error": "In our tests on 61 crystals, our DFT code and VASP agreed within 0.05 eV on a centre and 1 point on a share nine times in ten, but another choice of orbitals often changes a share by 10 to 60% of itself, and typically moves a centre by 0.1 eV, or by 0.3 for an early metal's d and 0.7 for a metal's p."}, "notes": ["Our DFT code projects the states on free atoms' orbitals, made orthogonal by Löwdin's method, and our own script averages over energy, so counts and shares are approximate.", "A shell's centre is the mean energy of the middle 80% of its filled states, over all its element's atoms, and its marks are the means around their 10% and 90% points. Its count includes its share of the bonds, so a formally empty shell has one too.", "Energies are from the valence-band top, and states are counted down to −12 eV, or −17 for In 5s, In 5p and S 3p. A shell may have gaps between its marks, so its centre is a mean and needn't be a level. Weight in a distant band can pull a mark far out, and the centre too.", "The shares of the highest filled and the lowest empty state are means over any states that are degenerate with them. Those within 0.3 eV can differ, since a flatter band nearby can outweigh that state.", "The rest of the states lies in shells that aren't named, such as most elements' outer s, or in no orbital, as between the atoms. Most metals' empty p shells aren't projected on, so their neighbours' counts and shares take in part of that weight.", "These states are calculated without spin–orbit coupling, which would split Au 5d and In 5p.", "The remaining notes are on the crystal's structure and ground state.", "The gap in r²SCAN+rVV10 is typically 20 to 30% too narrow, by our tests."], "values": {"filled_shells": {"Au 5d": {"electrons_per_atom": 9.6, "centre_eV": -2.8, "lower_mark_eV": -4.7, "upper_mark_eV": -1.3}, "In 5s": {"electrons_per_atom": 1.0, "centre_eV": -6.2, "lower_mark_eV": -12.9, "upper_mark_eV": -2.7}, "In 5p": {"electrons_per_atom": 1.5, "centre_eV": null, "lower_mark_eV": null, "upper_mark_eV": -1.5}, "S 3p": {"electrons_per_atom": 4.6, "centre_eV": -3.04, "lower_mark_eV": -6.0, "upper_mark_eV": -0.8}}, "shares_within_0.3_eV_of_the_valence_band_top_percent": {"S 3p": 76, "Au 5d": 20, "In 5p": 1, "the rest": 2}, "shares_within_0.3_eV_of_the_conduction_band_bottom_percent": {"In 5s": 34, "S 3p": 30, "In 5p": 16, "Au 5d": 2, "the rest": 18}, "shares_of_the_highest_filled_state_percent": {"S 3p": 79, "Au 5d": 19, "In 5p": 1, "the rest": 2}, "shares_of_the_lowest_empty_state_percent": {"In 5s": 34, "S 3p": 29, "In 5p": 17, "Au 5d": 1, "the rest": 19}}, "structure": {"cell": {"a": 7.141, "b": 3.701, "c": 14.681}, "sites": [["Au", "4c", 0.0217, 0.25, 0.1103], ["In", "4c", 0.4275, 0.25, 0.8935], ["S", "4c", 0.2431, 0.25, 0.3116], ["S", "4c", 0.3254, 0.25, 0.06]], "relaxed_in": "r²SCAN+rVV10", "starting_structure": "a calculated one from the Alexandria database"}, "ground_state": {"method": "r²SCAN+rVV10", "program": "our DFT code", "energy_above_hull_meV_per_atom": 86, "magnetic_order": "none"}, "notes_on_the_results": {"notes": ["Part of In 5p lies far down, among the s bands, which pull its lower mark down to −13.5 eV, and can pull its centre too, which comes out at −6.23 eV, so neither is given as a value.", "The remaining notes are on the crystal's structure and ground state.", "The crystal lies 86 meV per atom above another structure of this formula, one from OQMD in space group R-3m."]}, "run_times": {"this_property": ["Our DFT code, r²SCAN+rVV10 single point with density of states (16 atoms, 84 k-points, 480-point k-mesh for the density of states): 46 s on 16 vCPUs (Intel Xeon)."]}}